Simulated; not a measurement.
{"formula": "TlHgInCl2", "space_group": "P2_1/m", "property": "spin–orbit splittings at the band edges", "method": {"name": "r²SCAN with spin–orbit coupling", "program": "dft", "known_error": "In our tests on 11 semiconductors with no atom heavier than tellurium, r²SCAN's split-off energies were typically 5% under the measured ones (in Carrier and Wei, arXiv:cond-mat/0403409), while its gaps are usually too narrow, and its spin splittings have had only one test against measurement (Sakano et al., arXiv:1205.3005)."}, "notes": ["The bands, and so the gap, were made self-consistent with spin–orbit coupling, with no atom moved.", "The crystal has an inversion, which with time reversal keeps every level twofold, so no band's spins are split.", "Coordinates of k are in the reciprocal axes of the conventional cell.", "The remaining notes are on the crystal's structure and ground state.", "Without spin–orbit coupling, the gap in r²SCAN+rVV10 of a halide of Tl or Pb is typically about 10% too narrow."], "caution": "The crystal's structure or ground state is in some doubt; see the notes after the results.", "structure": {"cell": {"a": 7.056, "b": 4.492, "c": 9.376, "beta": 94.62}, "sites": [["Tl", "2e", 0.2139, 0.25, 0.3748], ["Hg", "2e", 0.512, 0.25, 0.7671], ["In", "2e", 0.7423, 0.25, 0.0949], ["Cl", "2e", 0.7921, 0.25, 0.4128], ["Cl", "2e", 1.0099, 0.25, 0.8492]], "relaxed_in": "r²SCAN+rVV10", "starting_structure": "a calculated one from the Alexandria database"}, "values": {"r²SCAN_gap_without_the_coupling_eV": 1.29, "r²SCAN_gap_with_the_coupling_eV": 1.2, "valence_top_at": "Γ", "conduction_bottom_at": "near k = (0.44, 0.42, 0.17)", "valence_spin_splitting_meV": 0, "valence_spin_splitting_coefficient_α_eV_Å": 0, "conduction_spin_splitting_meV": 0, "conduction_spin_splitting_coefficient_α_eV_Å": 0}, "ground_state": {"method": "r²SCAN+rVV10", "program": "dft", "energy_above_hull_meV_per_atom": 98, "magnetic_order": "none"}, "notes_on_the_results": {"notes": ["Without the coupling, neither edge is a threefold level that lies clear of the other bands, so no split-off energy is given.", "The remaining notes are on the crystal's structure and ground state.", "The crystal's strongest bonds, judged by their lengths, formed layers before its relaxation, and now form a three-dimensional network."]}, "run_times": {"this_property": ["r²SCAN single point, 2 runs (10 atoms): 14 s (36 k-points) and 18 s (120 k-points) on 4 vCPUs (Intel Xeon).", "r²SCAN single point with band energies (10 atoms, 36 k-points, bands at 80 k-points): 10 s on 16 vCPUs (Intel Xeon).", "r²SCAN single point with band energies, 2 runs (10 atoms, 36 k-points): 21 s (bands at 37 k-points) and 33 s (bands at 47 k-points) on 4 vCPUs (Intel Xeon).", "r²SCAN+SOC single point with band energies (10 atoms, 36 k-points, with a search for the band edges over many further k-points): 13 s on 16 vCPUs (Intel Xeon).", "Together these used 12 vCPU-minutes."]}}